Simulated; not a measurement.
{"material": "CuAu(101) on N-ended Ta₂N(−12−11) (ε-Fe₂N structure)", "family": "metal films on conducting carbides and nitrides", "design": {"metal": "CuAu(101)", "substrate": "Ta2N(-12-11):N"}, "interface": "CuAu(101) on N-ended Ta₂N(−12−11) (ε-Fe₂N structure)", "metal_structure": "L1₀", "model": "A clean film on a clean face, at 0 K. It is strained to a common cell with at least six of its atoms to a layer, and never to a smaller one or a multiple of that, even where the two lattices match, so it usually meets the face at many different sites. The work of adhesion is the work to part them, or twice the metal's surface energy if that is less. The contact angle follows from it by the Young–Dupré equation.", "method": "r²SCAN+rVV10 with PAW at 450 eV, in the DFT code. The learned potential PET-MAD searched for the face's reconstruction and the film's placing, and DFT relaxed the lowest that it found, with the ceramic's lower half held and the film's outer layers rigid. There is no dipole correction. Each material's crystal and surface energy, and an insulator's band edges, were calculated once beforehand, and aren't among this design's timed runs.", "check_against_measurements": {"summary": "The work of adhesion was compared with published wetting, mostly read at second hand (Samsonov 1980, Xiao 1996, Nicholas 1998, Frage 2002, and others). Nearly all is of liquid drops, whose works were divided by 0.78, the median ratio of the liquids' measured tensions to the calculated surface energies. Only six pairs on these crystals were scored, too few for a verdict. Changes between Ag, Cu, Co and Ni on TiN were 0.89 J/m² off, against 1.68 for predicting none. The one change of substrate was 2.7 J/m² off, against a single doubtful angle for Co on ZrN, so the least change is supported only for a change of metal. On TiN and TiC, Ag, Cu, Co and Sn came out 0.5 to 1.2 J/m² too high. Pairs that reacted in the laboratory or were disputed were left out, though some are allowed here, such as Co on TiC. The angle was not scored, and the height is unchecked. Those six are all on the rock salt structure. Two that were found later, Cu on Mo₂C and Ag on Ti₂SnC, were missed by 0.1 and 0.2 J/m². The second was calculated to wet fully, so its value is just twice silver's surface energy. The other structures are unchecked, as are films of Sb, Bi and compounds.", "properties": {"work of adhesion": {"bar": "missed, with an error in a change of 1.30 J/m² where at most 0.45 was allowed, on 4 independent changes where 8 were needed", "least_change_taken_as_resolved": "1.5 J/m²"}}}, "warnings": ["This face's ending names its highest atoms, or an ionic crystal's highest cation, which needn't make up its whole outer plane.", "The film is perfectly ordered, and none of its elements is let gather at a face. Its contact angle is only formal."], "work_of_adhesion_J_per_m2": 2.63, "work_to_part_J_per_m2": 2.63, "work_to_part_before_sides_relax_J_per_m2": 3.42, "work_to_part_by_PET_MAD_J_per_m2": 2.22, "given_back_as_sides_relax_J_per_m2": {"film": 0.37, "ceramic": 0.42}, "contact_angle_degrees": 29, "metal_surface_energy_J_per_m2": 1.41, "ceramic_surface_energy_mean_of_both_faces_J_per_m2": 2.78, "first_layer_above_highest_ceramic_atom_angstrom": 1.49, "first_layer_to_nearest_ceramic_atom": {"Au–Ta": {"least_angstrom": 2.76, "mean_angstrom": 2.83, "film_atoms": 4, "film_atoms_near_the_least": 4, "near_means_within_angstrom": 0.35}, "Au–N": {"least_angstrom": 2.96, "mean_angstrom": 3.03, "film_atoms": 4, "film_atoms_near_the_least": 4, "near_means_within_angstrom": 0.35}, "Cu–Ta": {"least_angstrom": 2.67, "mean_angstrom": 2.77, "film_atoms": 4, "film_atoms_near_the_least": 4, "near_means_within_angstrom": 0.35}, "Cu–N": {"least_angstrom": 2.0, "mean_angstrom": 2.6, "film_atoms": 4, "film_atoms_near_the_least": 2, "near_means_within_angstrom": 0.35}}, "in_the_top_angstrom_of_a_cell_of_the_bare_face": "3 N and 2 Ta", "area_angstrom2": 51.1, "film_principal_strains": [0.0078, -0.0188], "angle_as_laid_between_film_shortest_in_plane_bond_and_face_shortest_repeat_degrees": 19.3, "k_mesh": [4, 4, 1], "crystals": ["Ta₂N is indexed in P-31m, with a = 5.279 Å, c = 4.921 Å, as DFT relaxed it. It started from the Materials Project's entry mp-1079438, which PET-MAD relaxed first.", "CuAu is indexed in P4/mmm, with a = 2.845 Å, c = 3.533 Å, as DFT relaxed it. It started from the Crystallography Open Database's entry 9004223, which PET-MAD relaxed first."], "structure_relaxed_by_PET_MAD": {"cell_angstrom": [[1.424, 7.075, 0.0], [-7.217, 0.0, 0.0], [0.0, 0.0, 27.576]], "elements": ["Ta", "Ta", "Ta", "N", "N", "Ta", "Ta", "Ta", "N", "Ta", "Ta", "Ta", "N", "N", "Ta", "Ta", "Ta", "N", "Ta", "Ta", "Ta", "N", "N", "Ta", "Ta", "Ta", "N", "Ta", "Ta", "Ta", "N", "N", "Ta", "Ta", "Ta", "N", "Cu", "Cu", "Cu", "Cu", "Au", "Au", "Au", "Au", "Cu", "Cu", "Cu", "Cu", "Au", "Au", "Au", "Au", "Cu", "Cu", "Cu", "Cu", "Au", "Au", "Au", "Au", "Cu", "Cu", "Cu", "Cu", "Au", "Au", "Au", "Au"], "positions_angstrom": [[-5.259, 1.602, 5.676], [0.049, 3.865, 5.649], [-1.993, 6.359, 5.649], [-0.21, 1.796, 5.5], [-4.072, 6.513, 5.501], [-4.311, 4.387, 5.88], [-2.342, 1.981, 5.88], [1.061, 6.776, 5.95], [-0.458, 5.533, 6.813], [-1.964, 4.3, 7.81], [-0.057, 1.908, 7.843], [-3.933, 6.642, 7.844], [-4.104, 4.486, 7.971], [-2.204, 2.166, 7.97], [-2.381, 0.018, 8.198], [-6.243, 4.736, 8.197], [-4.323, 2.368, 8.208], [-5.792, 1.166, 9.18], [1.367, 7.028, 10.198], [-3.904, 4.659, 10.178], [-1.997, 2.332, 10.178], [-2.188, 0.193, 10.376], [-6.038, 4.895, 10.38], [-6.274, 2.765, 10.497], [-4.322, 0.38, 10.496], [-0.958, 5.125, 10.603], [-2.465, 3.892, 11.566], [-3.958, 2.676, 12.607], [-2.046, 0.349, 12.557], [-5.86, 5.003, 12.562], [-6.065, 2.864, 12.61], [-4.187, 0.565, 12.607], [-2.946, 5.547, 12.841], [-0.935, 3.09, 12.839], [-6.274, 0.777, 12.897], [0.894, 6.64, 13.697], [-12.819, 7.307, 15.449], [-7.822, 5.432, 14.546], [-10.679, 9.022, 15.322], [-8.312, 10.951, 14.927], [-8.161, 8.412, 15.225], [-10.166, 6.462, 15.46], [-5.844, 9.994, 15.456], [-12.192, 4.531, 15.292], [-6.77, 8.781, 17.606], [-8.85, 7.111, 17.622], [-11.78, 10.606, 17.646], [-11.085, 5.292, 17.65], [-6.387, 6.108, 17.583], [-8.56, 4.43, 17.502], [-11.43, 7.932, 17.622], [-9.256, 9.733, 17.561], [-12.217, 6.698, 19.86], [-7.16, 4.93, 19.86], [-10.056, 8.467, 19.86], [-7.896, 10.236, 19.86], [-7.528, 7.583, 19.86], [-9.688, 5.814, 19.86], [-12.585, 9.351, 19.86], [-10.424, 11.12, 19.86], [-6.139, 8.09, 22.076], [-8.3, 6.321, 22.076], [-11.196, 9.859, 22.076], [-10.46, 4.553, 22.076], [-12.988, 5.437, 22.076], [-6.507, 10.743, 22.076], [-10.828, 7.206, 22.076], [-8.668, 8.974, 22.076]]}, "structure_relaxed_by_DFT": {"cell_angstrom": [[1.424, 7.075, 0.0], [-7.217, 0.0, 0.0], [0.0, 0.0, 27.576]], "elements": ["Ta", "Ta", "Ta", "N", "N", "Ta", "Ta", "Ta", "N", "Ta", "Ta", "Ta", "N", "N", "Ta", "Ta", "Ta", "N", "Ta", "Ta", "Ta", "N", "N", "Ta", "Ta", "Ta", "N", "Ta", "Ta", "Ta", "N", "N", "Ta", "Ta", "Ta", "N", "Cu", "Cu", "Cu", "Cu", "Au", "Au", "Au", "Au", "Cu", "Cu", "Cu", "Cu", "Au", "Au", "Au", "Au", "Cu", "Cu", "Cu", "Cu", "Au", "Au", "Au", "Au", "Cu", "Cu", "Cu", "Cu", "Au", "Au", "Au", "Au"], "positions_angstrom": [[-5.259, 1.602, 5.676], [0.049, 3.865, 5.649], [-1.993, 6.359, 5.649], [-0.21, 1.796, 5.5], [-4.072, 6.513, 5.501], [-4.311, 4.387, 5.88], [-2.342, 1.981, 5.88], [1.061, 6.776, 5.95], [-0.458, 5.533, 6.813], [-1.964, 4.3, 7.81], [-0.057, 1.908, 7.843], [-3.933, 6.642, 7.844], [-4.104, 4.486, 7.971], [-2.204, 2.166, 7.97], [-2.381, 0.018, 8.198], [-6.243, 4.736, 8.197], [-4.323, 2.368, 8.208], [-5.792, 1.166, 9.18], [1.378, 7.033, 10.185], [-3.897, 4.663, 10.156], [-1.987, 2.33, 10.156], [-2.17, 0.175, 10.364], [-6.046, 4.909, 10.365], [-6.255, 2.763, 10.491], [-4.315, 0.392, 10.49], [-0.964, 5.114, 10.554], [-2.458, 3.891, 11.544], [-3.969, 2.657, 12.538], [-2.031, 0.338, 12.522], [-5.856, 5.008, 12.525], [-6.062, 2.874, 12.587], [-4.166, 0.558, 12.583], [-2.969, 5.549, 12.803], [-0.934, 3.049, 12.802], [-6.285, 0.753, 12.884], [0.872, 6.608, 13.664], [-12.843, 7.314, 15.387], [-7.857, 5.408, 14.486], [-10.719, 8.982, 15.198], [-8.365, 10.904, 14.828], [-8.175, 8.378, 15.2], [-10.182, 6.439, 15.429], [-5.872, 10.004, 15.424], [-12.22, 4.518, 15.275], [-6.838, 8.842, 17.554], [-8.915, 7.182, 17.57], [-11.85, 10.67, 17.598], [-11.17, 5.354, 17.603], [-6.466, 6.158, 17.494], [-8.636, 4.48, 17.414], [-11.491, 7.98, 17.532], [-9.328, 9.793, 17.445], [-12.215, 6.675, 19.751], [-7.159, 4.907, 19.751], [-10.055, 8.444, 19.751], [-7.895, 10.213, 19.751], [-7.527, 7.56, 19.752], [-9.687, 5.791, 19.752], [-12.583, 9.328, 19.752], [-10.423, 11.097, 19.752], [-6.138, 8.067, 21.967], [-8.298, 6.298, 21.967], [-11.194, 9.836, 21.967], [-10.458, 4.53, 21.967], [-12.987, 5.414, 21.968], [-6.506, 10.72, 21.968], [-10.826, 7.183, 21.968], [-8.666, 8.951, 21.968]]}, "run_times": ["search of a film's placings with PET-MAD (68 atoms): 96 s on 16 vCPUs (AMD EPYC).", "r²SCAN+rVV10 relaxation of a slab, 5 runs (32 to 68 atoms): 69 to 317 s each on 16 vCPUs (AMD EPYC, Intel Xeon)."]}